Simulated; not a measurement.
{"material": "Ag(001) on Ni₂Si(101) (Co₂Si structure)", "family": "metal films on silicides and a germanide", "design": {"metal": "Ag(001)", "substrate": "Ni2Si(101)"}, "interface": "Ag(001) on Ni₂Si(101) (Co₂Si structure)", "metal_structure": "fcc", "model": "A clean film on a clean face, at 0 K. It is strained to a common cell with at least six of its atoms to a layer, and never to a smaller one or a multiple of that, even where the two lattices match, so it usually meets the face at many different sites. The work of adhesion is the work to part them, or twice the metal's surface energy if that is less. The contact angle follows from it by the Young–Dupré equation.", "method": "r²SCAN+rVV10 with PAW at 450 eV, in the DFT code. The learned potential PET-MAD searched for the face's reconstruction and the film's placing, and DFT relaxed the lowest that it found, with the ceramic's lower half held and the film's outer layers rigid. There is no dipole correction. Each material's crystal and surface energy, and an insulator's band edges, were calculated once beforehand, and aren't among this design's timed runs.", "check_against_measurements": {"summary": "No measurement of wetting was found for these crystals, so the values are unchecked. On insulating oxides and halides, the same method's changes were 0.73 J/m² off, against 0.84 for predicting none.", "properties": {}}, "caution": "Some of these results are doubtful; see the notes after them.", "work_of_adhesion_J_per_m2": 2.55, "work_to_part_J_per_m2": 2.55, "work_to_part_before_sides_relax_J_per_m2": 2.7, "work_to_part_by_PET_MAD_J_per_m2": 2.02, "given_back_as_sides_relax_J_per_m2": {"film": 0.09, "ceramic": 0.06}, "contact_angle_degrees": 14, "metal_surface_energy_J_per_m2": 1.29, "ceramic_surface_energy_mean_of_both_faces_J_per_m2": 2.36, "first_layer_above_highest_ceramic_atom_angstrom": 1.88, "first_layer_to_nearest_ceramic_atom": {"Ag–Si": {"least_angstrom": 2.46, "mean_angstrom": 2.83, "film_atoms": 12, "film_atoms_near_the_least": 8, "near_means_within_angstrom": 0.35}, "Ag–Ni": {"least_angstrom": 2.6, "mean_angstrom": 2.68, "film_atoms": 12, "film_atoms_near_the_least": 12, "near_means_within_angstrom": 0.35}}, "in_the_top_angstrom_of_a_cell_of_the_bare_face": "2 Si and 3 Ni", "area_angstrom2": 94.7, "film_principal_strains": [-0.0114, -0.0388], "angle_as_laid_between_film_shortest_in_plane_bond_and_face_shortest_repeat_degrees": 0.0, "k_mesh": [3, 3, 1], "crystals": ["Ni₂Si is indexed in Pnma, with a = 4.908 Å, b = 3.693 Å, c = 6.997 Å, as DFT relaxed it. It started from the Crystallography Open Database's entry 2310985, which PET-MAD relaxed first."], "structure_relaxed_by_PET_MAD": {"cell_angstrom": [[-8.547, 0.0, 0.0], [0.0, -11.08, 0.0], [0.0, 0.0, 30.433]], "elements": ["Si", "Si", "Si", "Ni", "Ni", "Ni", "Ni", "Ni", "Ni", "Ni", "Ni", "Ni", "Si", "Si", "Si", "Ni", "Ni", "Ni", "Ni", "Ni", "Ni", "Si", "Si", "Si", "Ni", "Ni", "Ni", "Ni", "Ni", "Ni", "Ni", "Ni", "Ni", "Si", "Si", "Si", "Si", "Si", "Si", "Ni", "Ni", "Ni", "Ni", "Ni", "Ni", "Ni", "Ni", "Ni", "Si", "Si", "Si", "Ni", "Ni", "Ni", "Ni", "Ni", "Ni", "Si", "Si", "Si", "Ni", "Ni", "Ni", "Ni", "Ni", "Ni", "Ni", "Ni", "Ni", "Si", "Si", "Si", "Si", "Si", "Si", "Ni", "Ni", "Ni", "Ni", "Ni", "Ni", "Ni", "Ni", "Ni", "Si", "Si", "Si", "Ni", "Ni", "Ni", "Ni", "Ni", "Ni", "Si", "Si", "Si", "Ni", "Ni", "Ni", "Ni", "Ni", "Ni", "Ni", "Ni", "Ni", "Si", "Si", "Si", "Ag", "Ag", "Ag", "Ag", "Ag", "Ag", "Ag", "Ag", "Ag", "Ag", "Ag", "Ag", "Ag", "Ag", "Ag", "Ag", "Ag", "Ag", "Ag", "Ag", "Ag", "Ag", "Ag", "Ag", "Ag", "Ag", "Ag", "Ag", "Ag", "Ag", "Ag", "Ag", "Ag", "Ag", "Ag", "Ag", "Ag", "Ag", "Ag", "Ag", "Ag", "Ag", "Ag", "Ag", "Ag", "Ag", "Ag", "Ag"], "positions_angstrom": [[-4.565, -6.465, 5.5], [-4.565, -2.772, 5.5], [-4.565, -10.158, 5.5], [-2.954, -4.619, 5.728], [-2.954, -0.926, 5.728], [-2.954, -8.312, 5.728], [-6.806, -6.465, 6.047], [-6.806, -2.772, 6.047], [-6.806, -10.158, 6.047], [-0.358, -4.619, 5.968], [-0.358, -0.926, 5.968], [-0.358, -8.312, 5.968], [-1.615, -6.465, 5.98], [-1.615, -2.772, 5.98], [-1.615, -10.159, 5.98], [-5.164, -4.618, 6.659], [-5.164, -0.925, 6.659], [-5.164, -8.312, 6.659], [-3.466, -6.464, 7.516], [-3.466, -2.771, 7.516], [-3.466, -10.158, 7.516], [-7.253, -4.617, 7.457], [-7.253, -0.924, 7.457], [-7.253, -8.311, 7.457], [-0.068, -6.464, 7.761], [-0.068, -2.771, 7.761], [-0.068, -10.157, 7.761], [-1.872, -4.617, 7.993], [-1.872, -0.924, 7.993], [-1.872, -8.31, 7.993], [-5.942, -6.464, 8.396], [-5.942, -2.771, 8.396], [-5.942, -10.157, 8.396], [-4.159, -4.617, 8.668], [-4.159, -0.924, 8.668], [-4.159, -8.31, 8.668], [-1.65, -6.463, 9.381], [-1.65, -2.77, 9.381], [-1.65, -10.157, 9.381], [-8.43, -4.617, 9.55], [-8.43, -0.924, 9.55], [-8.43, -8.31, 9.55], [-3.958, -6.463, 10.061], [-3.958, -2.77, 10.061], [-3.958, -10.157, 10.061], [-5.89, -4.617, 10.109], [-5.89, -0.924, 10.109], [-5.89, -8.31, 10.109], [-7.248, -6.463, 10.306], [-7.248, -2.77, 10.306], [-7.248, -10.156, 10.306], [-2.325, -4.616, 10.574], [-2.325, -0.923, 10.574], [-2.325, -8.31, 10.574], [-0.702, -6.469, 11.464], [-0.703, -2.772, 11.461], [-0.704, -10.155, 11.463], [-4.294, -4.62, 11.777], [-4.294, -0.924, 11.779], [-4.294, -8.312, 11.784], [-5.658, -6.468, 11.965], [-5.661, -2.773, 11.964], [-5.658, -10.157, 11.968], [-7.59, -4.618, 11.966], [-7.591, -0.926, 11.964], [-7.59, -8.314, 11.969], [-3.075, -6.466, 12.426], [-3.078, -2.774, 12.419], [-3.074, -10.161, 12.426], [-1.334, -4.625, 12.688], [-1.335, -0.92, 12.688], [-1.35, -8.312, 12.695], [-7.504, -6.458, 13.34], [-7.514, -2.772, 13.345], [-7.506, -10.166, 13.34], [-5.705, -4.619, 13.674], [-5.711, -0.93, 13.676], [-5.705, -8.31, 13.697], [-1.248, -6.471, 14.114], [-1.248, -2.774, 14.074], [-1.248, -10.156, 14.116], [-3.059, -4.628, 14.198], [-3.06, -0.919, 14.196], [-3.1, -8.314, 14.191], [-4.402, -6.456, 14.489], [-4.394, -2.773, 14.45], [-4.403, -10.169, 14.487], [-8.145, -4.625, 14.564], [-8.145, -0.922, 14.565], [-8.136, -8.312, 14.528], [-6.458, -6.441, 15.373], [-6.456, -2.774, 15.366], [-6.458, -10.183, 15.37], [-1.52, -4.625, 15.969], [-1.516, -0.92, 15.963], [-1.511, -8.315, 15.872], [-2.842, -6.466, 16.133], [-2.812, -2.77, 16.072], [-2.845, -10.166, 16.134], [-4.787, -4.574, 16.006], [-4.788, -0.969, 16.005], [-4.781, -8.311, 16.04], [-0.16, -6.476, 16.38], [-0.179, -2.775, 16.294], [-0.156, -10.151, 16.378], [-7.04, -4.584, 16.597], [-7.039, -0.961, 16.593], [-7.049, -8.311, 16.52], [-10.296, -13.861, 18.503], [-10.303, -10.961, 18.512], [-11.521, -8.319, 18.148], [-10.322, -16.756, 18.512], [-7.411, -13.855, 18.578], [-7.462, -10.902, 18.74], [-8.701, -8.319, 18.443], [-7.481, -16.809, 18.741], [-13.119, -13.853, 18.159], [-13.129, -10.948, 18.377], [-14.215, -8.32, 18.587], [-13.149, -16.761, 18.379], [-11.778, -15.248, 20.613], [-11.782, -12.48, 20.606], [-11.859, -9.703, 20.674], [-11.881, -6.945, 20.668], [-8.941, -15.237, 20.709], [-8.944, -12.48, 20.708], [-9.029, -9.712, 20.816], [-9.048, -6.929, 20.814], [-6.03, -15.241, 20.658], [-6.034, -12.484, 20.664], [-6.133, -9.726, 20.874], [-6.151, -6.918, 20.872], [-10.405, -13.863, 22.895], [-10.405, -11.093, 22.895], [-10.405, -8.323, 22.895], [-10.405, -16.633, 22.895], [-7.556, -13.863, 22.895], [-7.556, -11.093, 22.895], [-7.556, -8.323, 22.895], [-7.556, -16.633, 22.895], [-13.254, -13.863, 22.895], [-13.254, -11.093, 22.895], [-13.254, -8.323, 22.895], [-13.254, -16.633, 22.895], [-11.83, -15.248, 24.933], [-11.83, -12.478, 24.933], [-11.83, -9.708, 24.933], [-11.83, -6.938, 24.933], [-8.981, -15.248, 24.933], [-8.981, -12.478, 24.933], [-8.981, -9.708, 24.933], [-8.981, -6.938, 24.933], [-6.132, -15.248, 24.933], [-6.132, -12.478, 24.933], [-6.132, -9.708, 24.933], [-6.132, -6.938, 24.933]]}, "structure_relaxed_by_DFT": {"cell_angstrom": [[-8.547, 0.0, 0.0], [0.0, -11.08, 0.0], [0.0, 0.0, 30.433]], "elements": ["Si", "Si", "Si", "Ni", "Ni", "Ni", "Ni", "Ni", "Ni", "Ni", "Ni", "Ni", "Si", "Si", "Si", "Ni", "Ni", "Ni", "Ni", "Ni", "Ni", "Si", "Si", "Si", "Ni", "Ni", "Ni", "Ni", "Ni", "Ni", "Ni", "Ni", "Ni", "Si", "Si", "Si", "Si", "Si", "Si", "Ni", "Ni", "Ni", "Ni", "Ni", "Ni", "Ni", "Ni", "Ni", "Si", "Si", "Si", "Ni", "Ni", "Ni", "Ni", "Ni", "Ni", "Si", "Si", "Si", "Ni", "Ni", "Ni", "Ni", "Ni", "Ni", "Ni", "Ni", "Ni", "Si", "Si", "Si", "Si", "Si", "Si", "Ni", "Ni", "Ni", "Ni", "Ni", "Ni", "Ni", "Ni", "Ni", "Si", "Si", "Si", "Ni", "Ni", "Ni", "Ni", "Ni", "Ni", "Si", "Si", "Si", "Ni", "Ni", "Ni", "Ni", "Ni", "Ni", "Ni", "Ni", "Ni", "Si", "Si", "Si", "Ag", "Ag", "Ag", "Ag", "Ag", "Ag", "Ag", "Ag", "Ag", "Ag", "Ag", "Ag", "Ag", "Ag", "Ag", "Ag", "Ag", "Ag", "Ag", "Ag", "Ag", "Ag", "Ag", "Ag", "Ag", "Ag", "Ag", "Ag", "Ag", "Ag", "Ag", "Ag", "Ag", "Ag", "Ag", "Ag", "Ag", "Ag", "Ag", "Ag", "Ag", "Ag", "Ag", "Ag", "Ag", "Ag", "Ag", "Ag"], "positions_angstrom": [[-4.565, -6.465, 5.5], [-4.565, -2.772, 5.5], [-4.565, -10.158, 5.5], [-2.954, -4.619, 5.728], [-2.954, -0.926, 5.728], [-2.954, -8.312, 5.728], [-6.806, -6.465, 6.047], [-6.806, -2.772, 6.047], [-6.806, -10.158, 6.047], [-0.358, -4.619, 5.968], [-0.358, -0.926, 5.968], [-0.358, -8.312, 5.968], [-1.615, -6.465, 5.98], [-1.615, -2.772, 5.98], [-1.615, -10.159, 5.98], [-5.164, -4.618, 6.659], [-5.164, -0.925, 6.659], [-5.164, -8.312, 6.659], [-3.466, -6.464, 7.516], [-3.466, -2.771, 7.516], [-3.466, -10.158, 7.516], [-7.253, -4.617, 7.457], [-7.253, -0.924, 7.457], [-7.253, -8.311, 7.457], [-0.068, -6.464, 7.761], [-0.068, -2.771, 7.761], [-0.068, -10.157, 7.761], [-1.872, -4.617, 7.993], [-1.872, -0.924, 7.993], [-1.872, -8.31, 7.993], [-5.942, -6.464, 8.396], [-5.942, -2.771, 8.396], [-5.942, -10.157, 8.396], [-4.159, -4.617, 8.668], [-4.159, -0.924, 8.668], [-4.159, -8.31, 8.668], [-1.65, -6.463, 9.381], [-1.65, -2.77, 9.381], [-1.65, -10.157, 9.381], [-8.43, -4.617, 9.55], [-8.43, -0.924, 9.55], [-8.43, -8.31, 9.55], [-3.958, -6.463, 10.061], [-3.958, -2.77, 10.061], [-3.958, -10.157, 10.061], [-5.89, -4.617, 10.109], [-5.89, -0.924, 10.109], [-5.89, -8.31, 10.109], [-7.248, -6.463, 10.306], [-7.248, -2.77, 10.306], [-7.248, -10.156, 10.306], [-2.325, -4.616, 10.574], [-2.325, -0.923, 10.574], [-2.325, -8.31, 10.574], [-0.712, -6.464, 11.456], [-0.712, -2.771, 11.454], [-0.711, -10.157, 11.457], [-4.299, -4.617, 11.734], [-4.299, -0.924, 11.734], [-4.298, -8.31, 11.74], [-5.661, -6.464, 11.94], [-5.661, -2.771, 11.94], [-5.66, -10.157, 11.939], [-7.615, -4.615, 11.978], [-7.614, -0.927, 11.978], [-7.611, -8.31, 11.975], [-3.11, -6.46, 12.455], [-3.109, -2.771, 12.452], [-3.109, -10.16, 12.454], [-1.365, -4.621, 12.661], [-1.364, -0.921, 12.66], [-1.37, -8.311, 12.662], [-7.444, -6.459, 13.344], [-7.447, -2.772, 13.354], [-7.443, -10.163, 13.344], [-5.657, -4.616, 13.646], [-5.656, -0.926, 13.646], [-5.647, -8.311, 13.659], [-1.194, -6.469, 14.076], [-1.189, -2.771, 14.052], [-1.193, -10.154, 14.074], [-3.028, -4.623, 14.206], [-3.03, -0.919, 14.204], [-3.064, -8.311, 14.19], [-4.371, -6.454, 14.532], [-4.369, -2.772, 14.498], [-4.372, -10.167, 14.531], [-8.118, -4.624, 14.544], [-8.117, -0.919, 14.543], [-8.106, -8.312, 14.504], [-6.442, -6.446, 15.356], [-6.442, -2.774, 15.364], [-6.442, -10.179, 15.358], [-1.485, -4.624, 15.924], [-1.486, -0.92, 15.92], [-1.478, -8.313, 15.833], [-2.799, -6.463, 16.134], [-2.775, -2.772, 16.08], [-2.8, -10.162, 16.134], [-4.77, -4.584, 15.998], [-4.77, -0.963, 15.997], [-4.766, -8.312, 16.027], [-0.143, -6.475, 16.355], [-0.157, -2.771, 16.288], [-0.143, -10.151, 16.355], [-6.998, -4.596, 16.558], [-6.997, -0.951, 16.558], [-7.014, -8.312, 16.489], [-10.258, -13.858, 18.481], [-10.286, -10.946, 18.477], [-11.476, -8.317, 18.105], [-10.281, -16.768, 18.48], [-7.362, -13.859, 18.535], [-7.451, -10.916, 18.699], [-8.662, -8.318, 18.387], [-7.446, -16.804, 18.697], [-13.08, -13.858, 18.139], [-13.108, -10.946, 18.347], [-14.173, -8.321, 18.535], [-13.104, -16.773, 18.343], [-11.766, -15.242, 20.542], [-11.764, -12.476, 20.543], [-11.859, -9.699, 20.609], [-11.854, -6.939, 20.61], [-8.919, -15.238, 20.64], [-8.918, -12.485, 20.64], [-9.026, -9.714, 20.74], [-9.022, -6.928, 20.741], [-6.007, -15.24, 20.6], [-6.006, -12.479, 20.6], [-6.134, -9.72, 20.799], [-6.129, -6.92, 20.798], [-10.395, -13.86, 22.793], [-10.395, -11.09, 22.793], [-10.395, -8.32, 22.793], [-10.395, -16.63, 22.793], [-7.546, -13.86, 22.793], [-7.546, -11.09, 22.793], [-7.546, -8.32, 22.793], [-7.546, -16.63, 22.793], [-13.244, -13.86, 22.793], [-13.244, -11.09, 22.793], [-13.244, -8.32, 22.793], [-13.244, -16.63, 22.793], [-11.82, -15.245, 24.831], [-11.82, -12.475, 24.831], [-11.82, -9.705, 24.831], [-11.82, -6.935, 24.831], [-8.971, -15.245, 24.831], [-8.971, -12.475, 24.831], [-8.971, -9.705, 24.831], [-8.971, -6.935, 24.831], [-6.122, -15.245, 24.831], [-6.122, -12.475, 24.831], [-6.122, -9.705, 24.831], [-6.122, -6.935, 24.831]]}, "notes_on_the_results": {"warnings": ["The first layer's atoms have moved sideways against one another by 0.5 Å in rms, so that layer has turned or rearranged under the rest of the film, and the results are for that structure. In PET-MAD this placing takes 2.02 J/m² to part, against a median of 2.01 for all 16."]}, "run_times": ["search of a film's placings with PET-MAD (156 atoms): 109 s on 16 vCPUs (AMD EPYC).", "r²SCAN+rVV10 relaxation of a slab, 5 runs (48 to 156 atoms): 55 to 568 s each on 16 vCPUs (AMD EPYC, Intel Xeon)."]}